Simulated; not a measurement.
{"formula": "KMnPuBr6", "space_group": "P-31c", "property": "altermagnetism and spin splitting", "method": {"name": "r²SCAN+U (U = 1.7 eV on Mn and 1 eV on Pu)", "program": "dft", "known_error": "Its classing of a given order agreed with a second analysis for all 137 antiferromagnets in our tests, so it is as sure as the calculated order and structure."}, "notes": ["The values leave out spin–orbit coupling.", "The remaining notes are on the crystal's structure and ground state.", "The moments on plutonium are the spins alone, without the orbital moment, which opposes the spin and is usually as large or larger. The real moments on plutonium, and their order, may be quite different, or they may vanish. With five 5f electrons plutonium's real moment is about 1 μB at most, and with six it is zero, so a larger spin here doesn't mean a larger real moment.", "In our tests on five chlorides and bromides, the gap in r²SCAN with a U was up to 1.5 eV too narrow.", "With spin–orbit coupling a gap in r²SCAN+U is usually too narrow, so it needn't be nearer the real one than the gap without.", "r²SCAN+U can choose the wrong magnetic order, or give one to a crystal that really has none."], "caution": "The crystal's structure or ground state is in some doubt; see the notes after the results.", "values": {"is_altermagnet": false, "largest_spin_moment_within_a_sphere_μB": 4.81}, "structure": {"cell": {"a": 7.249, "c": 14.17}, "sites": [["K", "2b", 0, 0, 0], ["Mn", "2c", "1/3", "2/3", 0.25], ["Pu", "2d", "2/3", "1/3", 0.25], ["Br", "12i", 0.0185, 0.375, 0.1379]], "relaxed_in": "r²SCAN+U (U = 1.7 eV on Mn and 1 eV on Pu)", "starting_structure": "a calculated one from the Alexandria database"}, "ground_state": {"method": "r²SCAN+U", "program": "dft", "energy_above_hull_meV_per_atom": 20, "magnetic_order": "antiferromagnetic"}, "notes_on_the_results": {"notes": ["In the calculated order, spins are opposed in all of the Mn–Pu pairs at 4.19 Å. The real crystal's pattern can be another.", "It isn't an altermagnet, since an inversion takes one spin's atoms to the other's, which makes the two spins' bands the same at every k-point. None of the orders that were searched is one.", "The remaining notes are on the crystal's structure and ground state.", "An order of the f orbitals strains the crystal by up to 0.2% and shifts atoms by up to 0.02 Å, which is averaged out in the structure that is given."]}}